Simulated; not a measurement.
{"formula": "CuSbS2", "space_group": "Pnma", "property": "the gap and the moments in a hybrid functional", "method": {"name": "a hybrid functional, starting from the crystal as relaxed in r²SCAN+rVV10", "program": "dft", "settings": {"hybrid": "PBE0"}, "run_in": "PBE0", "as_run": ["The DFT code calculated the crystal as relaxed in r²SCAN+rVV10, with no atom moved, in PBE0, which has 25% exact exchange at every range, with the rest of exchange and correlation from PBE."], "in_general": "Bands and any moments are made self-consistent in the hybrid from the ground state's magnetic order, with atoms held and without spin–orbit coupling. The less a crystal screens, the more exact exchange it needs. In our tests against 125 nonmagnetic solids' measured gaps, HSE06 was mostly nearer where PBE0 gave under 5 eV, which averaged 0.5 too wide. PBE0 was nearer above. Beyond 6.5 eV both fell short. The DFT code gives the levels and the moments, and our own scripts find the band edges among them."}, "notes": ["The DFT code calculated the crystal as relaxed in r²SCAN+rVV10, with no atom moved, in PBE0, which has 25% exact exchange at every range, with the rest of exchange and correlation from PBE."], "values": {"band_gap_by_PBE0_in_eV": 2.28}, "structure": {"cell": {"a": 6.045, "b": 3.772, "c": 14.409}, "sites": [["Cu", "4c", 0.2458, 0.25, 0.1736], ["Sb", "4c", 0.2738, 0.25, 0.9364], ["S", "4c", 0.1216, 0.25, 0.3224], ["S", "4c", 0.378, 0.25, 0.5986]], "relaxed_in": "r²SCAN+rVV10", "starting_structure": "a measured one from the Crystallography Open Database"}, "notes_on_the_results": {"notes": ["Band gap (PBE0): 2.28 eV, indirect, from the zone-boundary point k = (0, 0, 0.5) to a point near k = (0.49, 0.47, 0.47). The least direct gap is 2.33 eV, at a point near k = (0.13, 0, 0). r²SCAN+rVV10's own gap is 0.98 eV, from Γ to a point near k = (0.49, 0.47, 0.47), and its least direct gap is 1.04 eV. Here k is in the reciprocal axes of the conventional cell."]}, "run_times": {"this_calculation": ["PBE0 single point with band energies (16 atoms, 64 k-points, bands at 4 k-points): 4.6 min on 16 vCPUs (Intel Xeon)."]}}